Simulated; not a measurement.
{"formula": "Cd3ZnTe4", "space_group": "P-43m", "property": "vacancy", "of": {"defect": "Te vacancy", "charge": 0}, "method": {"name": "r²SCAN+rVV10 supercell, relaxed in a fixed cell", "program": "dft", "known_error": "In 25 pure metals the vacancy's energy was 0.3 eV from the measured one on average and up to 1.1 eV off, and five vacancies other than O's in compounds with a gap were 0.2 to 1.1 eV too low; no alloy or metallic compound was checked, and of magnetic compounds only two oxides, whose O vacancies were 0.3 and 0.9 eV too high."}, "notes": ["It is in a supercell of 64 atoms that repeats every 12.8 Å.", "In the compound the chemical potential of Te is at most its element's, and wherever it is lower, the vacancy costs less by as much.", "Only the neutral defect was calculated, though in a crystal with a gap a charged one may cost less.", "The values leave out spin–orbit coupling.", "The remaining notes are on the crystal's structure and ground state.", "The gap in r²SCAN+rVV10 is typically 20 to 30% too narrow, by our tests.", "With spin–orbit coupling a gap in r²SCAN+rVV10 is usually too narrow, so it needn't be nearer the real one than the gap without."], "structure": {"cell": {"a": 6.406}, "sites": [["Cd", "3c", 0, 0.5, 0.5], ["Zn", "1a", 0, 0, 0], ["Te", "4e", 0.2393, 0.2393, 0.2393]], "relaxed_in": "r²SCAN+rVV10", "starting_structure": "an ordered model of a disordered alloy, made by putting other elements into a structure from the Materials Project or the Crystallography Open Database and relaxing it with the learned potential PET-OMat"}, "values": {"formation_energy_with_its_atom_put_in_its_element_eV": 2.64, "the_same_with_no_atom_moved_eV": 3.98, "element_as": "trigonal Te (space group P3_121)", "change_of_net_moment_muB": 0.0}, "ground_state": {"method": "r²SCAN+rVV10", "program": "dft", "energy_above_hull_meV_per_atom": 8, "magnetic_order": "none"}, "notes_on_the_results": {"notes": ["Relaxing moves the nearest atoms: 1 Zn by 0.73 Å outwards; 3 Cd by 0.75 Å inwards on average. The distances that shorten by 0.4 Å or more, to under 3.6 Å, are 3 Cd–Cd from 4.53 to 3.11 Å.", "The crystal's gap in r²SCAN+rVV10 is 1.29 eV, and the vacancy leaves no level deep in it, and no free electrons or holes. Its filled levels lie in the valence band or near it, so any electrons that it frees lie that low, which doesn't rule out a deep donor.", "A learned potential (PET-OMat) gave DFT its first guess, and found no other low minimum by pushing the atoms around this vacancy. From the undistorted crystal, DFT reached the same energy."]}, "run_times": {"this_property": ["The learned potential PET-OMat, relaxations of a supercell with a vacancy (63 atoms, 1 defect position): 45 s on 16 vCPUs (AMD EPYC).", "r²SCAN+rVV10 relaxation in a fixed cell, 3 runs (4 k-points): from 34 s (64 atoms, 5 steps) to 56 s (63 atoms, 9 steps) on 16 vCPUs (AMD EPYC), summing to 2.1 min.", "r²SCAN+rVV10 single point, 6 runs (63 atoms): from 20 s (4 k-points) to 85 s (3×3×3 k-mesh) on 16 vCPUs (AMD EPYC), summing to 4.3 min.", "r²SCAN+rVV10 single point, 2 runs (8 atoms): 7 s (32 k-points) and 13 s (6×6×6 k-mesh) on 4 vCPUs (AMD EPYC).", "Together these used 1.9 vCPU-hours.", "Its runs, timed or not, include those on the perfect crystal, but not any shared ones behind its element's energy."]}}